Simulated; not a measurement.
{"formula": "KBe2PH2", "space_group": "Cmcm", "property": "electric field gradients and quadrupole couplings", "method": {"name": "r²SCAN", "program": "dft", "known_error": "In our tests on 74 crystals, 83 quadrupole couplings of various elements lay typically 10% from the measured ones, and within 25% four times in five, though small ones can be far off."}, "notes": ["The gradients are for atoms at rest. Vzz is the tensor's principal value of largest size. A coupling is the size of eQVzz/h, for the isotope's tabulated quadrupole moment Q (Stone, IAEA, INDC(NDS)-0833, 2021).", "Our tests had no ²H.", "The remaining notes are on the crystal's structure and ground state.", "The gap in r²SCAN is typically 20 to 30% too narrow, by our tests."], "caution": "Some of these results are doubtful; see the notes after them.", "structure": {"cell": {"a": 6.917, "b": 11.982, "c": 4.342}, "sites": [["K", "4c", 0, 0.1767, 0.25], ["Be", "8e", 0.3349, 0, 0], ["P", "4c", 0, 0.6238, 0.25], ["H", "8g", 0.2057, 0.9532, 0.25]], "relaxed_in": "r²SCAN", "starting_structure": "a calculated one from the Alexandria database"}, "values": {"sites": {"K": {"Vzz_1e21_V_per_m2": -0.43, "asymmetry": 0.29, "Vzz_axis": "along b", "isotope": "39K", "quadrupole_coupling_size_MHz": 0.624, "highest_NQR_line_MHz": 0.316}, "Be": {"Vzz_1e21_V_per_m2": -0.25, "asymmetry": 0.43, "isotope": "9Be", "quadrupole_coupling_size_MHz": 0.324, "highest_NQR_line_MHz": 0.167}, "P": {"Vzz_1e21_V_per_m2": -0.37, "asymmetry": 0.96}, "H": {"Vzz_1e21_V_per_m2": -0.67, "asymmetry": 0.43, "isotope": "2H", "quadrupole_coupling_size_MHz": 0.047, "highest_NQR_line_MHz": 0.04}}}, "ground_state": {"method": "r²SCAN", "program": "dft", "energy_above_hull_meV_per_atom": 0, "magnetic_order": "none"}, "notes_on_the_results": {"notes": ["Where the asymmetry is near 1, Vzz's sign and axis say little."]}, "run_times": {"this_property": ["r²SCAN single point with electric field gradients (12 atoms, 224 k-points): 8 s on 4 vCPUs (Intel Xeon)."]}}